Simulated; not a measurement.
{"formula": "Sr2LaPuO6", "space_group": "P2_1/c", "property": "electric field gradients and quadrupole couplings", "method": {"name": "r²SCAN+U (U = 1 eV on Pu)", "program": "dft", "known_error": "In our tests on 74 crystals, none a known magnet or with a U, 83 quadrupole couplings lay typically 10% from the measured ones, but small ones can be far off, and in four salts with nearly degenerate d orbitals Fe's Mössbauer splittings were mostly 1.6 to 3 times too large."}, "notes": ["The gradients are for atoms at rest. Vzz is the tensor's principal value of largest size. A coupling is the size of eQVzz/h, for the isotope's tabulated quadrupole moment Q (Stone, IAEA, INDC(NDS)-0833, 2021). A site's number counts its element's sites in the structure's order.", "Spin–orbit coupling is left out, which can move the gradients at and beside Pu. In our tests it moved some heavy elements' by next to nothing, and Bi's in Bi₂Se₃ by over half.", "The gradients are those of the magnetic state, whose order, uneven filling of the orbitals or slight distortion can give a site a gradient or an asymmetry that the structure's symmetry forbids. Where it makes a site's atoms differ, the largest is given. An NQR line leaves out the hyperfine field of that order, which would split it.", "The remaining notes are on the crystal's structure and ground state.", "r²SCAN+U can choose the wrong magnetic order, or give one to a crystal that really has none."], "caution": "The crystal's structure or ground state is in some doubt; see the notes after the results.", "structure": {"cell": {"a": 6.025, "b": 6.22, "c": 10.533, "beta": 124.85}, "sites": [["Sr", "4e", 0.2612, 0.0487, 0.7469], ["La", "2a", 0, 0, 0], ["Pu", "2d", 0.5, 0, 0.5], ["O", "4e", 0.1527, 0.053, 0.2664], ["O", "4e", 0.2684, 0.6865, 0.0548], ["O", "4e", 0.3839, 0.217, 0.068]], "relaxed_in": "r²SCAN+U (U = 1 eV on Pu)", "starting_structure": "a calculated one from the Alexandria database"}, "values": {"sites": {"Sr": {"Vzz_1e21_V_per_m2": -6.09, "asymmetry": 0.59, "isotope": "87Sr", "quadrupole_coupling_size_MHz": 44.9, "highest_NQR_line_MHz": 7.27}, "La": {"Vzz_1e21_V_per_m2": 6.43, "asymmetry": 0.57, "Vzz_axis": "at 68° to its shortest bond (to O)", "isotope": "139La", "quadrupole_coupling_size_MHz": 32.0, "highest_NQR_line_MHz": 6.62}, "Pu": {"Vzz_1e21_V_per_m2": null}, "O1": {"Vzz_1e21_V_per_m2": 2.18, "asymmetry": 0.22, "isotope": "17O", "quadrupole_coupling_size_MHz": 1.35, "highest_NQR_line_MHz": 0.4}, "O2": {"Vzz_1e21_V_per_m2": -2.08, "asymmetry": 0.64, "isotope": "17O", "quadrupole_coupling_size_MHz": 1.28, "highest_NQR_line_MHz": 0.361}, "O3": {"Vzz_1e21_V_per_m2": -2.11, "asymmetry": 0.65, "isotope": "17O", "quadrupole_coupling_size_MHz": 1.31, "highest_NQR_line_MHz": 0.366}}}, "ground_state": {"method": "r²SCAN+U", "program": "dft", "energy_above_hull_meV_per_atom": 3, "magnetic_order": "antiferromagnetic"}, "notes_on_the_results": {"notes": ["In 10²¹ V/m², Vzz comes out as +12.8 (asymmetry 0.25) at Pu. That isn't given as a value, since the f shell may be partly filled, and this calculation can't be relied on for which of its orbitals are filled.", "The remaining notes are on the crystal's structure and ground state.", "The ground state's moments on plutonium are the spins alone, without the orbital moments that spin–orbit coupling brings. The real moments on plutonium, and their order, may be quite different, or they may vanish.", "The electrons with a U may settle in several states, and this is the lowest that a search found in this cell."]}, "run_times": {"this_property": ["r²SCAN+U single point with electric field gradients (40 atoms, 54 k-points, spin-polarised): 96 s on 16 vCPUs (Intel Xeon)."]}}